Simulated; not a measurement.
{"formula": "YPdZn", "space_group": "C2/m", "property": "optical response and colour of a metal", "method": {"name": "r²SCAN", "program": "dft", "known_error": "In our tests on 21 metals, its reflectance near 633 nm missed the measured one by 4 percentage points in the median, but by 19 to 28 in copper, TiN and AuAl₂, and in an earlier test by 38 in VN."}, "notes": ["The spectrum is that of independent particles, without local fields or spin–orbit coupling. The free electrons' damping isn't calculated, but taken as 0.1 eV. The transitions between bands are smeared by 0.1 eV, and their lifetimes, which would smooth peaks and dips, are left out.", "A reflectance is a flat surface's at normal incidence, and the colour is that of its mirror reflection in daylight. They and ε are means over polarisations. The film is free-standing and has that mean ε, and the sunlight is AM1.5G. The sphere is far smaller than the wavelength, and a value for a range is a mean over photon energy.", "The lowest plasmon is taken as the first energy at which ε₁ rises through zero with an ε₂ under 2, or under 5 if that zero is sharp. The strongest peak of energy loss can lie far higher. Over 8 eV ε₁ often grazes zero, so the plasmon can be many eV wide, and another zero could have counted. Its energy hasn't been tested against measurement."], "caution": "The crystal's structure or ground state is in some doubt; see the notes after the results.", "structure": {"cell": {"a": 9.912, "b": 4.388, "c": 6.871, "beta": 128.42}, "sites": [["Y", "4i", 0.0511, 0, 0.3038], ["Pd", "4i", 0.3326, 0, 0.2886], ["Zn", "4i", 0.3343, 0, 0.8997]], "relaxed_in": "r²SCAN", "starting_structure": "a calculated one from the Alexandria database"}, "values": {"unscreened_plasma_energy_of_free_electrons_eV": 4.49, "least_unscreened_plasma_energy_over_polarisations_eV": 3.44, "polarisation_of_plasmon_and_onset": "in the direction in which the crystal conducts best", "lowest_plasmon_eV": 12.42, "interband_onset_eV": null, "reflectance_percent": {"450 nm": 45, "550 nm": 57, "633 nm": 68, "650 nm": 69}, "permittivity_at_633_nm": {"ε1": -10, "ε2": 12}, "interband_ε2": {"0.5 eV": 77, "0.75 eV": 51, "1 eV": 36, "1.25 eV": 31, "1.5 eV": 24, "2 eV": 11, "3 eV": 8.4, "5 eV": 5.0}, "plasmonic_quality_−ε1/ε2_at_633_nm": 0.88, "colour_CIELAB": {"L*": 81, "a*": 4, "b*": 14, "C*": 14}, "sunlight_absorbed_by_an_opaque_piece_percent": 35, "daylight_through_a_10_nm_film_percent": 38, "width_of_hyperbolic_range_eV": 0.0, "absorption_of_a_small_sphere_in_water_um2_per_um3": {"400 to 700 nm": 26, "700 to 1350 nm": 4.3}, "mean_interband_ε2_from_800_to_2500_nm": 41}, "ground_state": {"method": "r²SCAN", "program": "dft", "energy_above_hull_meV_per_atom": 46, "magnetic_order": "none"}, "notes_on_the_results": {"notes": ["The free electrons' plasma energy is 4.49 eV (5.3 along b, 4.6 at 16° from c and 3.4 at 22° from a). The plasmon is given for light polarised in the direction in which the crystal conducts best. That polarisation's ε₁ first rises through zero at 3.12 eV, but with an ε₂ of 7.7 that is too damped to count as a plasmon. The lowest zero that is sharp, or has little loss, is the plasmon at 12.42 eV.", "For light polarised in the direction in which the crystal conducts best, the ε₂ of the transitions between bands is already over 1 at 0.3 eV, the lowest energy that is looked at, so no onset is given. A clear window, in which it stays under 1 just above the plasmon, is looked for only where the plasmon lies under 5 eV.", "At 633 nm, depending on the polarisation, the reflectance runs from 65 to 71%, a contrast of 6 points.", "The absorption of a small sphere of it in water has no strong, clear peak between 0.5 and 5 eV, but rises to 95 μm² per μm³ by 5 eV. The sphere's plasmon needs ε₁ near −3.5 and a small ε₂.", "From 5.29 eV to 6.08 eV, ε₁ is negative for one polarisation and positive for another, and that is the widest of several such stretches. But to count as hyperbolic it has to be larger in size than ε₂ in both, and no such range is 0.05 eV wide. Within that stretch it comes nearest at 5.88 eV, where ε is −1.9 + 4.3i at 25° from c and 1.1 + 5.3i at 63° from a.", "The remaining notes are on the crystal's structure and ground state.", "The crystal lies 46 meV per atom above another structure of this formula, one from the Materials Project in space group Pnma."]}, "run_times": {"this_property": ["r²SCAN single point with independent-particle optics (6 atoms, 576 k-points, 97 bands, k·p interpolation between the k-points): 3.5 min on 4 vCPUs (Intel Xeon)."]}}